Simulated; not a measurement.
{"formula": "AlGeSe3", "space_group": "P-31m", "property": "effective masses", "method": {"name": "r²SCAN+rVV10 without spin–orbit coupling or phonons, as the bare bands' conductivity masses, averaged over each edge's carriers at 300 K", "program": "The DFT code and BoltzTraP2 26.3.1", "known_error": "In our tests against HSE06 with spin–orbit coupling, r²SCAN's mean masses were 8% off for the electrons of 12 semiconductors and 13% off for the holes of nine, which were mostly too light."}, "notes": ["A carrier's mass is the harmonic mean over directions.", "The distance to the next band is the least at one k-point, among the states within 0.1 eV of the edge.", "Coordinates of k are in the reciprocal axes of the conventional cell.", "The remaining notes are on the crystal's structure and ground state.", "The gap in r²SCAN+rVV10 is typically 20 to 30% too narrow, by our tests."], "values": {"electron_mass_mₑ": 0.18, "electron_masses_by_direction_mₑ": {"in the ab plane": 0.14, "along c": 0.38}, "electron_density_of_states_mass_mₑ": 0.19, "effective_density_of_conduction_states_at_300_K_per_cm3": 2e+18, "conduction_bottom_at": "Γ", "distance_to_the_next_conduction_band_eV": 0.67, "hole_mass_mₑ": 1.0, "hole_masses_by_direction_mₑ": {"in the ab plane": 1.1, "along c": 0.89}, "hole_density_of_states_mass_mₑ": 4.5, "effective_density_of_valence_states_at_300_K_per_cm3": 2.4e+20, "valence_top_at": "near k = (0.24, 0.19, 0.11)", "distance_to_the_next_valence_band_eV": 0.33}, "structure": {"cell": {"a": 6.364, "c": 6.694}, "sites": [["Al", "2c", "1/3", "2/3", 0], ["Ge", "2e", 0, 0, 0.174], ["Se", "6k", 0.3641, 0, 0.2441]], "relaxed_in": "r²SCAN+rVV10", "starting_structure": "a calculated one, made by putting other elements into a structure from the Materials Project or the Crystallography Open Database and relaxing it with the learned potential PET-OMat"}, "ground_state": {"method": "r²SCAN+rVV10", "program": "dft", "energy_above_hull_meV_per_atom": 12, "magnetic_order": "none"}, "run_times": {"this_property": ["r²SCAN+rVV10 single point with band energies, 2 runs (10 atoms, 4×4×4 k-mesh): 5 s (bands at 1 k-point) and 14 s (bands at 40 k-points) on 4 vCPUs (AMD EPYC).", "r²SCAN+rVV10 single point with band energies, 5 runs (10 atoms, 4×4×4 k-mesh): from 9 s (bands at 72 k-points) to 20 s (bands at 320 k-points) on 16 vCPUs (AMD EPYC), summing to 71 s.", "BoltzTraP2, band interpolation and Boltzmann transport (10 atoms, 5 bands, 551 irreducible k-points): 18 s on 4 vCPUs (AMD EPYC).", "Together these used 21 vCPU-minutes."]}}